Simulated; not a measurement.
{"formula": "PrH2Cl", "space_group": "R-3m", "property": "relaxed structure and formation energy", "method": {"name": "r²SCAN+rVV10", "program": "our DFT code", "known_error": "On layered crystals in our tests, it missed measured formation enthalpies by 0.08 eV per atom and volumes by 1.9% on average. Its competing phases and elements may have used any of our builds. Put on one zero, their energies agreed within 0.13 meV per atom in nine of ten, but about one magnetic run in fifty ended in another state."}, "notes": ["A learned potential took the relaxation's first steps, and DFT finished it. No distortion of lower symmetry was looked for, except any that an order of spins or orbitals brings, so the crystal may be unstable against one.", "The hull is built from a list of measured and predicted phases of these elements, in the same method. Most of those were relaxed by a learned potential and then loosely by DFT, which in a few left the potential's cell as it was.", "The formation energy leaves out zero-point energy, which matters with so much hydrogen.", "A label such as H1 counts that element's sites, in the structure's order.", "The formation energy is relative to double hcp Pr, H₂ molecules and Cl₂ molecules.", "Pr is calculated as trivalent, with its 4f electrons held in the core, so their moment and levels are left out. Its PAW file is pslibrary's, regenerated with an added f projector that was set by agreement with VASP.", "Holding 4f in the core leaves false steps in formation energy from one lanthanide to the next. The energy above the hull mostly cancels these steps. A frozen 4f shell overstates the lanthanides' contraction. In our r²SCAN tests against measured cells, insulators' volumes were typically 2% too large with Pr or Nd and 1 to 2% too small with Dy to Tm, against 0.5% too large with Y, La or Lu.", "The gap in r²SCAN+rVV10 is usually too narrow, but the 4f levels that are left out, above all Pr's and Tb's, can really lie inside a wide gap, and make the real one narrower still."], "values": {"formation_energy_eV_per_atom": -1.398, "energy_above_hull_meV_per_atom": 0, "band_gap_eV": 2.22, "gap_is_direct": false, "least_direct_gap_eV": 2.3, "density_g_per_cm3": 4.48, "volume_Å3_per_atom": 16.53, "magnetic_order_without_4f_moments": "none", "dimensions_of_bonding": 2, "is_polar": false, "nearest_neighbours_Å": {"Pr–H": 2.28, "H–Cl": 2.88}, "neighbours": {"Pr": "7 H (3 at 2.28, 1 at 2.35 and 3 at 2.51 Å) and 3 Cl at 2.90 Å", "H1": "4 Pr (1 at 2.35 and 3 at 2.51 Å)", "H2": "3 Pr at 2.28 Å", "Cl": "1 H at 2.88 Å and 3 Pr at 2.90 Å"}, "shortest_distances_of_other_pairs_Å": {"Pr–Pr": 3.92}, "lowest_mixture_of_other_formulas": [{"formula": "PrH3", "space_group": "P6_3cm", "share_of_atoms": 0.5, "formation_energy_eV_per_atom": -0.667, "structure_is_by_analogy": true}, {"formula": "PrHCl2", "space_group": "P6_3/mmc", "share_of_atoms": 0.5, "formation_energy_eV_per_atom": -2.092, "structure_is_from": "OQMD"}], "energy_above_that_mixture_meV_per_atom": -19}, "structure": {"cell": {"a": 3.923, "c": 29.77}, "sites": [["Pr", "6c", 0, 0, 0.1092], ["H", "6c", 0, 0, 0.188], ["H", "6c", 0, 0, 0.4507], ["Cl", "6c", 0, 0, 0.2848]], "relaxed_in": "r²SCAN+rVV10", "before_relaxation": {"source": "a calculated one, made by putting other elements into a structure from the Materials Project or the Crystallography Open Database and relaxing it with the learned potential PET-OMat", "space_group": "R-3m", "cell": {"a": 3.943, "c": 31.214}, "sites": [["Pr", "6c", 0, 0, 0.1118], ["H", "6c", 0, 0, 0.1872], ["H", "6c", 0, 0, 0.4531], ["Cl", "6c", 0, 0, 0.2792]]}}, "notes_on_the_results": {"notes": ["Through its 7 H and 3 Cl, Pr shares faces with 6 Pr, and edges with 3 Pr.", "The strongest bonds, judged by their lengths, form layers, and the shortest contact between those is Cl–Cl at 3.67 Å.", "Another structure of this formula, one from Alexandria in space group P-3m1, is level with the crystal, and has nearly the same volume.", "No moments survive from a start with parallel spins.", "The band gap is indirect, from the zone-boundary point k = (0, 0, 1.5) to a point near k = (0.09, 0.09, 0). The least direct gap lies at the zone-boundary point k = (0, 0, 1.5). Here k is in the reciprocal axes of the conventional cell."]}, "run_times": {"relaxation_and_ground_state": ["The learned potential PET-OMat, first guess at the structure, which DFT may not use (8 atoms): 8 s on 4 vCPUs (Intel Xeon).", "Our DFT code, r²SCAN+rVV10 single point (8 atoms, 100 k-points, spin-polarised): 5 s on 4 vCPUs (Intel Xeon Platinum 8488C).", "Our DFT code, r²SCAN+rVV10 relaxation, 2 runs (8 atoms): 10 s (100 k-points, 8 steps) and 15 s (392 k-points, 2 steps) on 4 vCPUs.", "Our DFT code, r²SCAN+rVV10 single point with band energies, 2 runs (8 atoms, 100 k-points): 7 s (bands at 27 k-points) and 12 s (bands at 60 k-points) on 4 vCPUs (Intel Xeon).", "Together these used 3.8 vCPU-minutes."]}}